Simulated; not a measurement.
{"formula": "W2MoSe2S4", "space_group": "P-6m2", "property": "point defect", "of": {"defect": "Re on W's site"}, "method": {"name": "r²SCAN+rVV10 supercell at one k-point, searched from several starting structures in PBEsol, corrected for its size, and set against HSE06's band edges", "program": "VASP 6.6.1, with our DFT code for the band edges and the permittivity, and pydefect 0.10.1 for the correction"}, "notes": ["Charges from +3 to −1 were calculated, in a supercell of 81 atoms whose images lie 9.6 Å apart. There, at one mean-value k-point, away from Γ, VASP relaxed 18 defect structures with PBEsol, and then, with r²SCAN+rVV10, the best at each charge that the defect held. A relaxation stops, often at its first step in the second functional, once it is predicted to gain under 4 meV more in the first or 8 meV in the second, and that gain is counted. One that runs out of steps may have up to 50 meV left. The size correction (after Kumagai and Oba) uses a static permittivity of 5.1 to 14.0 by axis.", "Where Re has a partly filled d or f shell, its levels are less sure, since r²SCAN misplaces such a shell.", "Each charge's spin was chosen at a k-point that splits degenerate levels, and in PBEsol unless another came close there, so a higher one may be the true one. Only the nearest neighbours are listed, so longer bonds may be left out.", "Spin–orbit coupling is left out, though it is strong in the 5d shell of Re, so any level or spin that involves that shell is less sure.", "The remaining notes are on the crystal's structure and ground state.", "The gap in r²SCAN+rVV10 is typically 20 to 30% too narrow, by our tests."], "caution": "Some of these results are doubtful; see the notes after them.", "structure": {"cell": {"a": 3.21, "c": 19.655}, "sites": [["W", "2g", 0, 0, 0.327], ["Mo", "1c", "1/3", "2/3", 0], ["Se", "2g", 0, 0, 0.086], ["S", "2h", "1/3", "2/3", 0.2481], ["S", "2h", "1/3", "2/3", 0.4058]], "relaxed_in": "r²SCAN+rVV10", "starting_structure": "a calculated one from the Alexandria database"}, "values": {"host_band_gap_eV": 1.48, "stable_charges": [1, 0], "further_charges_may_be_stable": true, "transition_levels": [{"charges": "+1/0", "above_valence_band_eV": null, "below_conduction_band_eV": null}], "formation_energy_with_fermi_level_at_valence_band_top_eV": {"+1": 0.25, "0": null, "-1": 2.62}, "formation_energy_with_fermi_level_in_mid_gap_eV": 0.99, "growth_for_these_energies": {"favours_the_defect": "most", "chemical_potentials_from_elements_at_0_K_eV": {"Re": -1.38, "W": -2.03}, "in_equilibrium_with": ["the phases into which the crystal would decompose, in its place", "solid WS₂ from the Materials Project", "solid MoSe₂ from the Materials Project", "solid Mo₃Se₄S₂ from our own calculations", "solid Re₂Se₃S from OQMD"]}, "unpaired_electrons": {"+1": 0, "0": 1}}, "ground_state": {"method": "r²SCAN+rVV10", "program": "our DFT code", "energy_above_hull_meV_per_atom": 20, "magnetic_order": "none"}, "notes_on_the_results": {"notes": ["Aligned by the mean electrostatic potential, HSE06's valence-band top lies 0.23 eV below r²SCAN+rVV10's, and its conduction-band bottom 0.12 eV above r²SCAN+rVV10's, whose gap is 1.13 eV with the supercell's settings. These values leave out spin–orbit coupling, which narrows the ground state's gap by 0.05 eV. Unless it is said below, a deep level stays put while those edges move, so its depth changes by that edge's shift.", "It isn't known whether the defect can turn negative.", "At a charge of +1, it has 6 S at 2.40 Å, where W had 6 S at 2.42 Å. At a charge of 0 the defect has the localised electron. 35% of its orbital is on one Re, with 30% in all on two W nearby. The Re's 6 bonds to S, of 2.40 Å, change by between −0.02 and +0.02 Å.", "These energies put the crystal 20 meV per atom above its competing phases of other formulas, which is within the functional's error, so it is taken as level with them, which narrows the chemical potentials' range or fixes them.", "The following capture's numbers are only for information, and aren't settled, since the energy of one of its two charges isn't. At a charge of 0 the defect can capture a hole from the valence-band top, which frees 0.78 eV. The atoms then move, by 2.4 amu^½ Å in mass-weighted distance, and give 0.14 eV to phonons, so the emission peaks at 0.63 eV. By the forces that set off that motion, the phonons' mean energy is 22 meV, and so the Huang–Rhys factor is 6.7. That makes the band 0.13 eV wide at half its height in the cold, and 0.21 eV at 300 K. The two states' parabolas cross 0.70 eV up, which is the classical barrier to capture without light. Any error in HSE06's gap passes into these energies.", "At a charge of 0 the electron is loosely trapped. In our tests such ones came out up to 1.1 eV deeper than in HSE06, so that charge's energy and levels aren't settled.", "These numbers aren't settled, and are only for information. With the Fermi level at the valence-band top, the formation energy came out at 1.03 eV at a charge of 0. A localised carrier's energy is from an orbital of the distorted cell without it, and moves with its band edge from r²SCAN to HSE06. Counted from the valence-band top, the runs put the level (+1/0) at 0.78 eV."], "on_the_method": {"known_error": "Twenty donors' levels were 0.15 eV from measured ones on average, but the seven deeper than 0.1 eV were 0.4 off and the worst 1.4; formation energies were 0.5 eV off for Schottky and Frenkel pairs, nearly all in halides, and a like calculation of neutral oxygen vacancies was 0.8 eV off."}}, "run_times": {"this_property": ["Our DFT code, r²SCAN single point, 2 runs (9 atoms): 16 s (98 k-points) and 18 s (288 k-points) on 4 vCPUs (AMD EPYC).", "Our DFT code, r²SCAN single point with band energies, 3 runs (9 atoms, 98 k-points): from 13 s (bands at 28 k-points) to 22 s (bands at 67 k-points) on 4 vCPUs (AMD EPYC), summing to 48 s.", "Our DFT code, HSE06 single point with band energies (9 atoms, 162 k-points, bands at 1 k-point): 62 s on 16 vCPUs (Intel Xeon).", "Our DFT code, r²SCAN single point with band energies (9 atoms, 162 k-points, bands at 4 k-points): 8 s on 4 vCPUs (Intel Xeon).", "Our DFT code, r²SCAN DFPT Γ-point phonons, permittivity and Born charges with their ground state (9 atoms, 200 k-points, further k-points of its own for the field's response): 52 s on 16 vCPUs (Intel Xeon).", "pydefect, finite-size charge corrections, 23 runs: 2 to 8 s each on 4 vCPUs, summing to 80 s.", "Its runs, timed or not, include those on the perfect crystal, and any on an element, but not those behind its hull of competing phases."]}}